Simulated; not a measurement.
{"formula": "Sc2Zr3TaN6", "space_group": "C2/m", "property": "Bader charges", "method": {"name": "r²SCAN, with Bader's analysis of the density", "program": "our DFT code", "known_error": "In our tests on over 100 crystals, our DFT code's and VASP's mean charges of an element differed by 0.01 e in the median, and by about 0.3 e at most, in perchlorates, where our DFT code's match a calculation with all the electrons."}, "notes": ["A Bader charge is not an oxidation state: in a salt it's usually smaller, and in an alloy it also counts how the atoms share the space.", "Our own script averages the atoms' charges, and gives any maximum of the density on a bond between two like atoms of a non-metal or metalloid to those atoms.", "Electrons between the atoms, as in an electride, count as an atom's unless the density has a maximum there.", "The values leave out spin–orbit coupling."], "structure": {"cell": {"a": 5.526, "b": 9.573, "c": 5.528, "beta": 109.51}, "sites": [["Sc", "4g", 0, 0.1666, 0], ["Zr", "2c", 0, 0, 0.5], ["Zr", "4h", 0, 0.3302, 0.5], ["Ta", "2b", 0, 0.5, 0], ["N", "4i", 0.2515, 0, 0.2462], ["N", "8j", 0.245, 0.3351, 0.239]], "relaxed_in": "r²SCAN", "starting_structure": "a calculated one from the Alexandria database"}, "values": {"mean_charges_e": {"Sc": 1.79, "Zr": 1.98, "Ta": 2.09, "N": -1.94}, "mean_basin_volumes_Å3": {"Sc": 8.6, "Zr": 11.4, "Ta": 11.5, "N": 12.5}}, "ground_state": {"method": "r²SCAN", "program": "our DFT code", "energy_above_hull_meV_per_atom": 62, "magnetic_order": "none"}, "run_times": {"this_property": ["Our DFT code, r²SCAN single point with Bader charges (12 atoms, 9×9×9 k-mesh): 13 s on 16 vCPUs (AMD EPYC)."]}}